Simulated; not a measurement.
{"material": "amorphous Al₅₁Si₄₉ oxynitride with 43% N", "nominal_atomic_percent": {"Al": 20.93, "N": 25.35, "O": 33.6, "Si": 20.11}, "how_its_cells_were_made": "The learned potential PET-MAD-S 1.6 cooled 6 melts of about 100 atoms (starting temperature 3900 to 4300 K) at 86 to 95 K/ps, with its pressure corrected to DFT's, to 45% of their starting temperature, and then to 300 K in a few ps. VASP, in r²SCAN+rVV10 without spin, then relaxed each glass's atoms and volume at 0 K. Springs kept the hot anions from pairing. So fast a quench leaves more disorder than a real glass has, and the composition may really crystallise or unmix.", "cell": "Number 1 of 6. One cell's values scatter about the glass's.", "atoms_in_the_cell": {"Al": 21, "N": 25, "O": 34, "Si": 20}, "structure": {"method": "A learned potential's quench, last relaxed in r²SCAN+rVV10 by our DFT code.", "cubic_cell_side_angstrom": 10.59, "positions_angstrom": {"Al": [[3.33, 7.46, 3.14], [6.5, 3.37, 2.27], [1.61, 9.82, 3.29], [3.75, 8.88, 0.82], [5.89, 2.96, 5.32], [2.9, 0.5, 9.18], [7.3, 6.15, 3.24], [3.75, 1.8, 6.49], [4.32, 4.75, 7.57], [3.92, 1.65, 3.29], [5.78, 8.4, 2.43], [6.86, 5.08, 9.09], [7.35, 7.53, 0.21], [9.85, 9.99, 4.75], [5.11, 5.73, 1.12], [6.17, 0.66, 1.15], [9.29, 8.3, 2.66], [3.7, 2.71, 0.82], [2.39, 4.95, 10.43], [4.38, 9.74, 4.82], [0.2, 9.95, 9.36]], "N": [[1.5, 3.35, 0.33], [5.29, 1.47, 7.43], [4.34, 2.26, 4.87], [2.57, 5.07, 8.57], [7.04, 9.94, 7.58], [3.95, 1.86, 9.82], [4.48, 7.31, 1.6], [7.27, 6.43, 5.09], [2.28, 8.61, 2.05], [4.53, 6.4, 6.66], [0.56, 4.38, 3.03], [2.48, 6.94, 4.68], [7.46, 7.72, 2.11], [8.1, 0.83, 1.42], [5.18, 2.09, 1.92], [1.87, 6.76, 10.4], [6.79, 1.27, 9.85], [10.15, 6.12, 5.19], [1.8, 7.11, 7.1], [3.42, 9.13, 6.24], [9.06, 10.02, 8.97], [1.28, 4.52, 5.91], [10.54, 7.1, 2.03], [10.38, 9.98, 2.81], [8.97, 8.48, 4.41]], "O": [[3.23, 0.03, 3.67], [1.01, 9.5, 7.87], [5.55, 3.83, 8.85], [6.29, 6.07, 10.46], [8.7, 5.23, 2.85], [0.05, 5.86, 8.63], [9.52, 3.31, 5.14], [8.94, 7.93, 6.96], [0.41, 9.0, 0.15], [3.89, 4.52, 0.71], [6.86, 6.18, 7.78], [2.55, 0.75, 7.26], [7.35, 1.87, 6.01], [8.46, 4.49, 9.14], [7.5, 3.37, 0.84], [2.58, 2.41, 2.36], [1.18, 0.89, 9.71], [6.0, 5.06, 2.53], [9.37, 10.55, 6.31], [7.13, 3.04, 3.94], [9.59, 2.21, 10.07], [0.77, 3.0, 8.25], [5.8, 4.37, 6.29], [4.79, 8.3, 3.91], [3.36, 9.61, 9.91], [10.04, 4.95, 0.55], [1.1, 9.99, 5.13], [3.27, 3.32, 7.16], [5.89, 10.5, 5.17], [6.78, 9.11, 10.25], [5.18, 9.87, 1.62], [8.95, 1.04, 3.99], [8.79, 7.0, 10.06], [10.53, 1.96, 2.07]], "Si": [[1.09, 7.82, 0.97], [10.09, 5.48, 2.09], [8.14, 2.05, 0.18], [8.8, 7.22, 5.46], [1.1, 3.09, 2.01], [0.58, 2.43, 9.76], [6.19, 6.03, 6.33], [8.73, 9.51, 7.35], [3.29, 7.43, 6.21], [6.39, 0.5, 6.58], [1.78, 3.97, 7.44], [5.4, 2.12, 8.99], [9.46, 5.59, 9.73], [1.21, 6.31, 5.69], [10.58, 4.48, 4.74], [1.94, 9.88, 6.62], [7.4, 10.21, 9.24], [9.49, 0.76, 2.4], [1.55, 6.5, 8.69], [8.35, 2.3, 4.78]]}}, "density": {"method": "The volume that VASP's r²SCAN+rVV10 gave after the learned potential's quench.", "known_error": "It was 4% from the measured density (root mean square) in 45 oxide glasses and dense films.", "g_per_cm3": 2.83}, "thermal_conductivity": {"method": "Calculated by the harmonic theory of Allen and Feldman, in r²SCAN+rVV10 without spin, by our plane-wave PAW DFT code. That relaxed the cell's atoms again at its volume, to 0.003 eV/Å, and found its force constants by perturbation theory, at 500 eV and Γ. They were interpolated to 4×4×4 wavevectors, with the long-ranged forces of the Born charges. A mode's diffusivity sums its couplings to the others by the heat flux, and we gave that sum's delta function a Gaussian's standard deviation of 1.6 meV, which is four spacings of the lower half of the modes. The modes have Bose–Einstein statistics, and the structure is frozen at every temperature. Anharmonicity, the long free paths of sound waves, any electrons' heat and a film's interfaces are left out.", "known_error": "It usually reads low, and it failed its check on films. For about 55 bulk oxide glasses at room temperature, it gave a median 0.8 of the measured value, and 0.65 to 1.1 for eight in ten. About a quarter of those were measured as diffusivities, which we multiplied by our own heat capacities. For 19 oxide and nitride films the median was 0.8 too, but that range was 0.5 to 1.6, and it predicted the changes between one laboratory's films no better than assuming none. In–Zn and In–Ga–Zn oxides read 0.45 to 0.75, and no oxide of Hf or Zr could be checked. Other temperatures are nearly unchecked, and the cold values can be much lower still, as Si₃N₄'s was at 100 K.", "cautions": ["Some of these results are doubtful; see the notes after them."], "at_300_k_w_per_m_k": 1.27, "along_x_y_and_z_at_300_k_w_per_m_k": [1.39, 1.14, 1.28], "by_temperature_w_per_m_k": {"100 K": 0.512, "150 K": 0.796, "200 K": 1.0, "250 K": 1.16, "300 K": 1.27, "400 K": 1.42, "500 K": 1.51, "600 K": 1.57}, "notes_on_the_results": {"cautions": ["In this cell, halving or doubling the Gaussian changes the value at 100 K by 13%."]}}, "dielectric_response": {"method": "Perturbation theory in r²SCAN+rVV10 by our DFT code, on a shifted 2×2×2 mesh, with the ions' part from the harmonic modes at Γ. One soft mode can dominate that part in a cell.", "known_error": "These weren't themselves checked against measurements. In 356 oxide cells both constants were a median 2% above those of a method in VASP, whose static constant erred by about 25% against measured oxides. That one was 1.6 to 1.8 times too high for five of nine films with much La or Zr, and only 0.4 to 0.6 of the four highest measured constants, those of Nb₂O₅, SrTa₂O₆, LaLuO₃ and a bismuth borate.", "electronic_dielectric_constant": 3.14, "static_dielectric_constant": 7.05, "mean_born_charges_e": {"Al": 2.68, "N": -2.22, "O": -1.91, "Si": 3.2}}, "run_times": ["r²SCAN+rVV10 relaxation, perturbation theory with a field and Allen–Feldman sums in our DFT code (100 atoms): 358 s on 16 vCPUs (AMD EPYC)."]}